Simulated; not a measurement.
{"formula": "CuAlGeS4", "space_group": "I-4", "property": "spin–orbit splittings at the band edges", "method": {"name": "r²SCAN with spin–orbit coupling", "program": "dft", "known_error": "In our tests on 11 semiconductors with no atom heavier than tellurium, r²SCAN's split-off energies were typically 5% under the measured ones (in Carrier and Wei, arXiv:cond-mat/0403409), while its gaps are usually too narrow, and its spin splittings have had only one test against measurement (Sakano et al., arXiv:1205.3005)."}, "notes": ["The bands, and so the gap, were made self-consistent with spin–orbit coupling, with no atom moved.", "Coordinates of k are in the reciprocal axes of the conventional cell.", "The remaining notes are on the crystal's structure and ground state.", "r²SCAN puts Cu's and Ag's filled d levels too high, so such a compound's gap is typically 0.6 to 1.1 eV too narrow, and can close."], "structure": {"cell": {"a": 5.338, "c": 10.031}, "sites": [["Cu", "2a", 0, 0, 0], ["Al", "2b", 0, 0, 0.5], ["Ge", "2c", 0, 0.5, 0.25], ["S", "8g", 0.2452, 0.2498, 0.3719]], "relaxed_in": "r²SCAN", "starting_structure": "a calculated one, made by putting other elements into a structure from the Materials Project or the Crystallography Open Database and relaxing it with the learned potential PET-OMat"}, "values": {"r²SCAN_gap_without_the_coupling_eV": 2.06, "r²SCAN_gap_with_the_coupling_eV": 2.05, "valence_top_at": "Γ", "conduction_bottom_at": "zone-boundary point k = (0, 0, 1)", "valence_spin_splitting_meV": 0, "valence_spin_splitting_coefficient_α_eV_Å": "under 0.05", "conduction_spin_splitting_meV": 0, "conduction_spin_splitting_coefficient_α_eV_Å": "under 0.05"}, "ground_state": {"method": "r²SCAN", "program": "dft", "energy_above_hull_meV_per_atom": 0, "magnetic_order": "none"}, "notes_on_the_results": {"notes": ["Without the coupling, the valence edge at Γ has three levels within 45 meV. With it, the second pair of levels there lies 43 meV lower than the first, and the third 65 meV lower. The closest fit to one threefold level has a split-off energy of 30 meV. That doesn't count as a value, since unrelated levels can fit so small an energy by chance.", "Without the coupling, the conduction edge isn't a threefold level that lies clear of the other bands, so it gets no split-off energy.", "Spins at the valence edge: the band's two branches lie within 1 meV of each other. Near Γ they have no splitting that is linear in k, or one with a coefficient under 0.05 eV Å.", "Spins at the conduction edge: the band's two branches lie within 1 meV of each other. Near the zone-boundary point k = (0, 0, 1) they have no splitting that is linear in k, or one with a coefficient under 0.05 eV Å."]}, "run_times": {"this_property": ["r²SCAN+SOC single point with band energies (7 atoms, 75 k-points, with a search for the band edges over many further k-points): 18 s on 16 vCPUs (AMD EPYC)."]}}